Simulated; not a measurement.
{"subject": "Diffusion of one Zn adatom on bare MgO(100)", "series": ["Adatoms on bare MgO(100), in which the adatom changes", "Zn adatoms on bare faces of compounds and semiconductors, in which the substrate changes"], "substrate": "The cell has Mg₄₈O₄₈ and one adatom, in 11.87 × 11.87 Å at 90°, and is 19.7 Å high. The slab was cut from the bulk crystal, with 3 planes, of which the lowest is held. Its back is bare. Its lattice constants are r²SCAN+rVV10's. The clean slab was relaxed in each semilocal method, also from one random shake, which found nothing lower by over 0.02 eV.", "method": {"r²SCAN+rVV10": "Plane-wave PAW in the DFT code, with a cutoff of 570 eV (the middle of a smooth one), 2 × 2 k-points shifted off Γ, Gaussian smearing of 0.01 eV extrapolated to zero, and a dipole correction. Spin is collinear, with a free moment. Each site and saddle is converged to 0.03 eV/Å on DFT's own forces, and each saddle's DFT curvature along its path is negative or nearly zero, unless a doubt says otherwise. Forces had an SCF tolerance of 1e-6 eV an atom, which is looser than the default. Each energy had the default, and the program's search for lower electronic states.", "rev-vdW-DF2": "Converged in the same way in the same cell, with a cutoff of 510 eV. Its points began at r²SCAN+rVV10's, and it had no search of its own for other sites or paths.", "PBEsol": "Converged in the same way in the same cell, with a cutoff of 510 eV. Its points began at r²SCAN+rVV10's, and it had no search of its own for other sites or paths.", "HSE06+D3(BJ)": "Single points on r²SCAN+rVV10's structures, at 510 eV, with the search for lower electronic states. D3 has its published weights, under which its coefficients can jump along a path, so the barriers are HSE06's without it. Only each route's highest saddle was repeated.", "search": "The learned potential PET-MAD-S v1.6.0, corrected to this case's 10 r²SCAN+rVV10 points, proposed the structures. From 6 unlike places it found 1 site and traced 1 path between sites. Exchange with the surface's atoms isn't covered. Every energy here is DFT's, but which sites a saddle joins, and the stability of each point in other directions, rest on that corrected potential. Routes that stop at a minimum beneath the surface weren't sought.", "left_out": "The energies have no zero-point or thermal part, and no spin–orbit coupling. The cell is neutral, and the surface has no defects but those named."}, "known_errors": ["Against 87 measured barriers on flat faces, mostly of metals, r²SCAN+rVV10's median error is 26% (0.08 eV), more often too high than too low, which misses our mark of 20%. Between cases that share an adatom or a substrate and differ by over 0.1 eV, it has the right order in 169 of 186 pairs, with a mean error of 47% of the mean difference. The measurements have errors too, and those of different laboratories sometimes differ severalfold. Only 9 of them aren't on metals (Ge(001), Si(001), TiO2(110), graphene), and there the median error is 31% (0.09 eV), or 26% in PBEsol.", "Against 26 measured adsorption energies of metal atoms, nearly all on metals, r²SCAN+rVV10's median error is 26% (0.53 eV; always guessing the measured median gives 15%), and it binds too strongly in 21. That misses our mark of 10%.", "A harder search from other starts, begun on another potential, was made for 19 random cases of this sort (4 slower ones, on the less symmetric faces above all, had not ended, and may do worse). It changed 1 of 18 barriers by over 0.03 eV (+0.12 eV), and 3 more had a value in only one of the searches. Rearranged structures are only met by chance, and it met one over 0.1 eV below the usual search's lowest in 4 of those cases. In one its lowest site was 0.1 eV (3%) lower.", "Thicker or wider slabs of this sort weren't tried with an adatom."], "meanings": "An adsorption energy is from the clean slab and the free atom, and is negative where the atom binds. A barrier for hopping is the highest saddle on the lowest route that was found from the adatom's lowest site to a copy of it, less that site's energy. A structure counts as rearranged, and not as a site, if an atom of the slab has left its place, or if the adatom lies over 2 Å below where it would touch the slab from above (by covalent radii).", "doubts": ["Some of these results are doubtful; see the notes after them."], "energies_eV": {"barrier for hopping, in the easiest direction": {"r²SCAN+rVV10": 0.061, "rev-vdW-DF2": 0.007, "PBEsol": 0.035}, "adsorption energy": {"r²SCAN+rVV10": -0.297, "rev-vdW-DF2": -0.164, "PBEsol": -0.193, "HSE06+D3(BJ)": -0.314}}, "not_found": ["HSE06 has no barrier for hopping in the easiest direction, as it puts the saddle's structure 0.022 eV below the site's."], "agreement_between_methods": ["The barrier for hopping spans 0.054 eV among these 3 methods, or 157% of their mean size.", "The adsorption energy spans 0.150 eV among these 4 methods, or 62% of their mean size.", "They agree on the sign of each energy that more than one of them gives."], "rates_per_second": {"about": "At 25, 100, 250 and 400 °C, for crossing one copy of that saddle from the site that its barrier counts from, by transition-state theory with no tunnelling or recrossing. The prefactors haven't been checked against measurements, and an error of 0.1 eV in a barrier changes a rate 49-fold at 25 °C and 5.6-fold at 400 °C.", "hopping, in the easiest direction": {"prefactor": "6.2e12, 7.8e12, 1.1e13, 1.4e13 (assumed to be kT/h, so these rates may be tenfold off or more)", "note": "The barrier is under 3 kT from 25 °C in r²SCAN+rVV10, rev-vdW-DF2 and PBEsol. The motion is then no longer by separate hops, and the rate is only a scale.", "r²SCAN+rVV10": "5.8e11, 1.2e12, 2.8e12, 4.9e12", "rev-vdW-DF2": "4.7e12, 6.3e12, 9.3e12, 1.2e13", "PBEsol": "1.6e12, 2.6e12, 5.0e12, 7.7e12", "fastest_over_slowest": "8.2, 5.4, 3.3, 2.5"}}, "routes_in_r²SCAN+rVV10": {"barrier for hopping, in the easiest direction": "Routes of this height span the whole plane. On the corrected potential one of them has 1 move, of 3.0 Å, and advances by (-3.0, 0.0) Å."}, "sites_and_saddles_in_r²SCAN+rVV10": {"lowest site": {"nearest_neighbours_A": "1 O at 2.41, 4 Mg at 3.27", "height_over_the_clean_slab's_outermost_atom_A": 2.45, "most_displaced_atom_of_the_slab": "O, by 0.04 Å", "adatom's_Bader_charge_e": -0.04, "adatom's_Hirshfeld_moment_muB": 0.0, "highest_filled_and_lowest_empty_level_at_the_sampled_k_points_from_the_vacuum_eV": {"r²SCAN+rVV10": [-5.14, -1.62], "HSE06+D3(BJ)": [-5.29, -1.43]}, "atoms_around_the_adatom_A": "Zn 0.00 0.00 0.00; O 0.00 0.00 -2.41; Mg 1.50 -1.50 -2.49; Mg 1.50 1.50 -2.48; Mg -1.50 -1.50 -2.48; Mg -1.50 1.50 -2.48; O 0.00 -2.96 -2.45; O 2.96 0.00 -2.45; O -2.97 0.00 -2.45; O 0.00 2.97 -2.45"}, "saddle of the hop": {"energy_over_the_lowest_site_eV": 0.061, "nearest_neighbours_A": "1 O at 3.18, 1 O at 3.19, 1 Mg at 3.22, 1 Mg at 3.23", "height_over_the_clean_slab's_outermost_atom_A": 2.82, "most_displaced_atom_of_the_slab": "Mg, by 0.01 Å", "adatom's_Bader_charge_e": -0.02, "adatom's_Hirshfeld_moment_muB": 0.0, "highest_filled_and_lowest_empty_level_at_the_sampled_k_points_from_the_vacuum_eV": {"r²SCAN+rVV10": [-5.55, -1.49], "HSE06+D3(BJ)": [-5.79, -1.27]}, "adatom's_rough_share_of_the_motion_along_the_path": 1.0, "atoms_around_the_adatom_A": "Zn 0.00 0.00 0.00; O 1.48 0.00 -2.82; O -1.49 0.00 -2.82; Mg 0.00 1.49 -2.86; Mg 0.00 -1.50 -2.86; O 1.48 2.96 -2.82; O -1.49 2.96 -2.82; O 1.48 -2.97 -2.82; O -1.49 -2.97 -2.82; Mg 2.97 1.48 -2.85; Mg 2.97 -1.49 -2.85; Mg -2.97 1.48 -2.85; Mg -2.97 -1.49 -2.85"}}, "clean_surface": {"band_edges_on_a_Γ_centred_2x2_mesh_from_the_vacuum_eV": {"r²SCAN+rVV10": [-5.46, -1.36], "HSE06+D3(BJ)": [-6.11, -1.22]}, "the_same_at_the_k_points_of_the_adatom's_runs,_which_can_miss_the_edges": {"r²SCAN+rVV10": [-5.54, -1.15], "HSE06+D3(BJ)": [-6.19, -1.01]}}, "free_atom": {"moment_muB": {"r²SCAN+rVV10": 0.0, "rev-vdW-DF2": 0.0, "PBEsol": 0.0, "HSE06+D3(BJ)": 0.0}}, "notes_on_the_results": {"doubts": ["For the saddle of the hop, the program warned in HSE06+D3(BJ) that D3's coefficients switch near this geometry, which affects the adsorption energy."]}, "run_times": ["r²SCAN+rVV10 relaxation of a clean slab (96 atoms): 101 s on 16 vCPUs (AMD EPYC).", "search for sites and paths on the learned potential PET-MAD-S v1.6.0 (97 atoms): 81 s on 8 vCPUs (AMD EPYC).", "r²SCAN+rVV10 single points that steer the search in the DFT code, 3 runs (97 atoms): 12 s each on one H100.", "search for sites and paths on the learned potential PET-MAD-S v1.6.0, corrected to the DFT points so far, 3 runs (97 atoms): 80 to 198 s each on 8 vCPUs (AMD EPYC).", "r²SCAN+rVV10 points that settle a minimum, and its search for lower states, in the DFT code (97 atoms): 36 s on one H100.", "r²SCAN+rVV10 points that settle a saddle, and its search for lower states, in the DFT code (97 atoms): 46 s on one H100.", "r²SCAN+rVV10 single point of a clean slab, with the search for lower states, in the DFT code (96 atoms): 78 s on 16 vCPUs (AMD EPYC).", "r²SCAN+rVV10 states of a free atom in the DFT code (1 atoms): 24 s on 8 vCPUs (AMD EPYC).", "r²SCAN+rVV10 single point of a clean slab, for its band edges, in the DFT code (96 atoms): 11 s on one H200.", "r²SCAN+rVV10 single points for the adatom's vibrations in the DFT code, 2 runs (97 atoms): 20 to 21 s each on one H100.", "rev-vdW-DF2 relaxation of a clean slab, 2 runs (96 atoms): 23 to 86 s each on 16 vCPUs (AMD EPYC).", "rev-vdW-DF2 single point of a clean slab, with the search for lower states, in the DFT code (96 atoms): 56 s on 16 vCPUs (AMD EPYC).", "rev-vdW-DF2 states of a free atom in the DFT code (1 atoms): 20 s on 8 vCPUs (AMD EPYC).", "rev-vdW-DF2 points that settle a minimum, and its search for lower states, in the DFT code (97 atoms): 53 s on one H100.", "rev-vdW-DF2 points that settle a saddle, and its search for lower states, in the DFT code (97 atoms): 42 s on one H100.", "PBEsol relaxation of a clean slab, 2 runs (96 atoms): 11 to 59 s each on 16 vCPUs (AMD EPYC).", "PBEsol single point of a clean slab, with the search for lower states, in the DFT code (96 atoms): 64 s on 16 vCPUs (AMD EPYC).", "PBEsol states of a free atom in the DFT code (1 atoms): 13 s on 8 vCPUs (AMD EPYC).", "PBEsol points that settle a minimum, and its search for lower states, in the DFT code (97 atoms): 55 s on one H100.", "PBEsol points that settle a saddle, and its search for lower states, in the DFT code (97 atoms): 27 s on one H100.", "HSE06+D3(BJ) single point of a clean slab, with the search for lower states, in the DFT code (96 atoms): 37 s on one H200.", "HSE06+D3(BJ) states of a free atom in the DFT code (1 atoms): 50 s on 8 vCPUs (AMD EPYC).", "HSE06+D3(BJ) single point of a clean slab, for its band edges, in the DFT code (96 atoms): 11 s on one H200.", "HSE06+D3(BJ) single points, with the search for lower states, in the DFT code (97 atoms): 60 s on one H100."]}